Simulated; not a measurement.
{"material": "amorphous Zr₃₇La₃₆Hf₂₇ oxynitride with 10% N", "nominal_atomic_percent": {"Hf": 9.88, "La": 13.17, "N": 6.34, "O": 57.07, "Zr": 13.54}, "how_its_cells_were_made": "The learned potential PET-MAD-S 1.6 cooled 6 melts of about 101 atoms (starting temperature 4300 to 4500 K) at 95 to 290 K/ps, with its pressure corrected to DFT's, to 45% of their starting temperature, and then to 300 K in a few ps. VASP, in r²SCAN+rVV10 without spin, then relaxed each glass's atoms and volume at 0 K. Springs kept the hot anions from pairing. So fast a quench leaves more disorder than a real glass has, and the composition may really crystallise or unmix.", "cell": "Number 2 of 5. One cell's values scatter about the glass's.", "atoms_in_the_cell": {"Hf": 10, "La": 14, "N": 6, "O": 58, "Zr": 13}, "structure": {"method": "A learned potential's quench, last relaxed in r²SCAN+rVV10 by our DFT code.", "cubic_cell_side_angstrom": 11.257, "positions_angstrom": {"Hf": [[6.83, 7.24, 6.67], [10.63, 10.71, 3.2], [1.9, 4.47, 4.63], [7.7, 4.95, 9.3], [9.25, 8.09, 9.45], [2.28, 3.03, 7.35], [1.63, 1.23, 9.69], [10.76, 5.47, 2.85], [10.62, 8.13, 1.0], [5.32, 3.68, 6.9]], "La": [[8.15, 8.2, 3.91], [7.13, 5.93, 1.2], [2.61, 6.29, 1.27], [10.43, 5.87, 7.0], [2.4, 0.81, 4.8], [2.5, 10.12, 1.22], [11.24, 10.22, 7.06], [5.31, 8.11, 10.19], [9.12, 2.2, 7.69], [3.42, 6.42, 7.3], [4.19, 4.01, 10.39], [10.93, 4.05, 10.73], [7.73, 2.3, 1.61], [3.96, 10.94, 7.57]], "N": [[9.2, 0.97, 3.47], [8.2, 6.74, 8.34], [1.17, 2.75, 5.51], [5.83, 10.96, 1.07], [5.98, 7.37, 4.72], [3.8, 4.19, 8.15]], "O": [[6.93, 4.26, 2.77], [9.77, 9.5, 10.92], [9.47, 3.74, 3.12], [3.13, 6.98, 9.76], [1.24, 3.14, 9.11], [8.55, 0.56, 0.24], [7.45, 0.6, 6.91], [10.59, 1.16, 9.23], [0.31, 1.85, 0.34], [4.64, 5.16, 1.87], [4.01, 2.04, 6.42], [5.76, 2.01, 3.14], [11.22, 7.72, 9.06], [3.89, 4.67, 5.21], [3.08, 3.12, 3.32], [1.0, 10.55, 10.02], [9.66, 4.32, 8.75], [8.38, 4.18, 11.14], [2.19, 3.95, 0.56], [9.12, 9.44, 2.09], [2.31, 9.2, 7.76], [0.01, 7.97, 6.25], [10.13, 0.92, 6.0], [11.21, 5.68, 4.8], [8.8, 6.14, 2.96], [0.64, 3.73, 2.94], [2.87, 7.67, 5.3], [6.6, 8.2, 1.15], [1.77, 6.16, 3.31], [8.42, 6.33, 5.63], [2.83, 1.15, 0.23], [6.94, 10.45, 3.76], [5.77, 11.17, 9.07], [5.69, 5.73, 7.2], [6.91, 3.45, 8.21], [3.6, 1.51, 9.18], [0.15, 10.34, 1.38], [3.59, 9.73, 10.35], [3.64, 8.38, 2.35], [5.69, 2.43, 11.18], [9.28, 9.85, 8.26], [9.13, 7.11, 11.24], [3.3, 0.58, 2.67], [0.03, 5.94, 0.97], [7.4, 9.22, 9.97], [5.63, 8.62, 7.86], [1.76, 0.79, 7.59], [1.04, 9.93, 4.36], [1.32, 8.19, 0.38], [6.04, 5.69, 10.31], [6.41, 3.83, 5.17], [9.36, 3.61, 5.75], [4.35, 10.4, 4.81], [0.66, 1.13, 3.19], [9.68, 9.83, 4.8], [10.91, 7.76, 2.97], [7.58, 9.23, 6.21], [1.63, 5.03, 6.73]], "Zr": [[7.26, 10.11, 8.01], [0.96, 7.83, 4.57], [1.92, 2.34, 1.79], [8.12, 4.67, 4.46], [1.81, 8.58, 9.59], [7.65, 9.86, 0.7], [5.3, 0.13, 3.01], [4.89, 0.7, 10.72], [8.28, 11.23, 5.11], [4.99, 3.98, 3.51], [4.37, 8.42, 4.23], [10.58, 2.43, 4.35], [10.43, 0.14, 10.96]]}}, "density": {"method": "The volume that VASP's r²SCAN+rVV10 gave after the learned potential's quench.", "known_error": "It was 4% from the measured density (root mean square) in 45 oxide glasses and dense films.", "g_per_cm3": 6.9}, "thermal_conductivity": {"method": "Calculated by the harmonic theory of Allen and Feldman, in r²SCAN+rVV10 without spin, by our plane-wave PAW DFT code. That relaxed the cell's atoms again at its volume, to 0.003 eV/Å, and found its force constants by perturbation theory, at 500 eV and Γ. They were interpolated to 4×4×4 wavevectors, with the long-ranged forces of the Born charges. A mode's diffusivity sums its couplings to the others by the heat flux, and we gave that sum's delta function a Gaussian's standard deviation of 1 meV, which is four spacings of the lower half of the modes. The modes have Bose–Einstein statistics, and the structure is frozen at every temperature. Anharmonicity, the long free paths of sound waves, any electrons' heat and a film's interfaces are left out.", "known_error": "It usually reads low, and it failed its check on films. For about 55 bulk oxide glasses at room temperature, it gave a median 0.8 of the measured value, and 0.65 to 1.1 for eight in ten. About a quarter of those were measured as diffusivities, which we multiplied by our own heat capacities. For 19 oxide and nitride films the median was 0.8 too, but that range was 0.5 to 1.6, and it predicted the changes between one laboratory's films no better than assuming none. In–Zn and In–Ga–Zn oxides read 0.45 to 0.75, and no oxide of Hf or Zr could be checked. Other temperatures are nearly unchecked, and the cold values can be much lower still, as Si₃N₄'s was at 100 K.", "at_300_k_w_per_m_k": 0.817, "along_x_y_and_z_at_300_k_w_per_m_k": [0.875, 0.788, 0.789], "by_temperature_w_per_m_k": {"100 K": 0.42, "150 K": 0.575, "200 K": 0.686, "250 K": 0.764, "300 K": 0.817, "400 K": 0.882, "500 K": 0.917, "600 K": 0.938}}, "dielectric_response": {"method": "Perturbation theory in r²SCAN+rVV10 by our DFT code, on a shifted 2×2×2 mesh, with the ions' part from the harmonic modes at Γ. One soft mode can dominate that part in a cell.", "known_error": "These weren't themselves checked against measurements. In 356 oxide cells both constants were a median 2% above those of a method in VASP, whose static constant erred by about 25% against measured oxides. That one was 1.6 to 1.8 times too high for five of nine films with much La or Zr, and only 0.4 to 0.6 of the four highest measured constants, those of Nb₂O₅, SrTa₂O₆, LaLuO₃ and a bismuth borate.", "electronic_dielectric_constant": 4.72, "static_dielectric_constant": 25.2, "mean_born_charges_e": {"Hf": 4.73, "La": 4.27, "N": -3.29, "O": -2.61, "Zr": 4.93}}, "notes_on_the_results": {"remarks": ["1 of the 6 melts showed Bragg peaks at first, and ended amorphous only when cooled again, faster.", "One melt gave no relaxation. The relaxation stalled."]}, "run_times": ["r²SCAN+rVV10 relaxation, perturbation theory with a field and Allen–Feldman sums in our DFT code (101 atoms): 762 s on 16 vCPUs (AMD EPYC)."]}